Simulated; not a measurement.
{"formula": "MoRu5Ga4", "space_group": "P4/mmm", "property": "optical response and colour of a metal", "method": {"name": "r²SCAN", "program": "dft", "known_error": "In our tests on 21 metals, its reflectance near 633 nm missed the measured one by 4 percentage points in the median, but by 19 to 28 in copper, TiN and AuAl₂, and in an earlier test by 38 in VN."}, "notes": ["The spectrum is that of independent particles, without local fields or spin–orbit coupling. The free electrons' damping isn't calculated, but taken as 0.1 eV. The transitions between bands are smeared by 0.1 eV, and their lifetimes, which would smooth peaks and dips, are left out.", "A reflectance is a flat surface's at normal incidence, and the colour is that of its mirror reflection in daylight. They and ε are means over polarisations. The film is free-standing and has that mean ε, and the sunlight is AM1.5G. The sphere is far smaller than the wavelength, and a value for a range is a mean over photon energy. The dip is the lowest clear local minimum from 390 to 750 nm, and its place is only rough.", "The lowest plasmon is taken as the first energy at which ε₁ rises through zero with an ε₂ under 2, or under 5 if that zero is sharp. The strongest peak of energy loss can lie far higher. Over 8 eV ε₁ often grazes zero, so the plasmon can be many eV wide, and another zero could have counted. Its energy hasn't been tested against measurement."], "values": {"unscreened_plasma_energy_of_free_electrons_eV": 5.64, "least_unscreened_plasma_energy_over_polarisations_eV": 3.38, "polarisation_of_plasmon_and_onset": "across c", "lowest_plasmon_eV": 22.28, "interband_onset_eV": null, "reflectance_percent": {"450 nm": 48, "550 nm": 51, "633 nm": 50, "650 nm": 49}, "permittivity_at_633_nm": {"ε1": 5.9, "ε2": 20}, "dip_in_reflectance": {"wavelength_nm": 450, "reflectance_percent": 48}, "interband_ε2": {"0.5 eV": 57, "0.75 eV": 36, "1 eV": 17, "1.25 eV": 15, "1.5 eV": 16, "2 eV": 20, "3 eV": 18, "5 eV": 8.5}, "colour_CIELAB": {"L*": 76, "a*": 0, "b*": 2, "C*": 2}, "sunlight_absorbed_by_an_opaque_piece_percent": 41, "daylight_through_a_10_nm_film_percent": 22, "width_of_hyperbolic_range_eV": 0.0, "absorption_of_a_small_sphere_in_water_um2_per_um3": {"400 to 700 nm": 12, "700 to 1350 nm": 6.9}, "mean_interband_ε2_from_800_to_2500_nm": 26}, "structure": {"cell": {"a": 3.006, "c": 15.177}, "sites": [["Mo", "1a", 0, 0, 0], ["Ru", "1d", 0.5, 0.5, 0.5], ["Ru", "2h", 0.5, 0.5, 0.1046], ["Ru", "2h", 0.5, 0.5, 0.3012], ["Ga", "2g", 0, 0, 0.2071], ["Ga", "2g", 0, 0, 0.4017]], "relaxed_in": "r²SCAN", "starting_structure": "a calculated one from the Alexandria database"}, "ground_state": {"method": "r²SCAN", "program": "dft", "energy_above_hull_meV_per_atom": 63, "magnetic_order": "none"}, "notes_on_the_results": {"notes": ["The free electrons' plasma energy is 5.64 eV (6.5 across c and 3.4 along c). The plasmon is given for light polarised across c, where the crystal conducts best. That polarisation's ε₁ first rises through zero at 1.51 eV, but with an ε₂ of 15 that is too damped to count as a plasmon. The lowest zero that is sharp, or has little loss, is the plasmon at 22.28 eV.", "Up to 8 eV, the mean ε₂ of the transitions between bands has a local peak of 21 at 2.1 eV. For light polarised across c, the ε₂ of the transitions between bands is already over 1 at 0.3 eV, the lowest energy that is looked at, so no onset is given. A clear window, in which it stays under 1 just above the plasmon, is looked for only where the plasmon lies under 5 eV.", "The absorption of a small sphere of it in water has no strong, clear peak between 0.5 and 5 eV, but rises to 63 μm² per μm³ by 5 eV. The sphere's plasmon needs ε₁ near −3.5 and a small ε₂.", "From 3.27 eV to 3.97 eV, ε₁ is negative for one polarisation and positive for another, and that is the widest of several such stretches. But to count as hyperbolic it has to be larger in size than ε₂ in both, and no such range is 0.05 eV wide. Within that stretch it comes nearest at 3.89 eV, where ε is −2.5 + 15i across c and 3.7 + 21i along c."]}, "run_times": {"this_property": ["r²SCAN single point with independent-particle optics (10 atoms, 392 k-points, 149 bands, k·p interpolation between the k-points): 1.7 min on 4 vCPUs (AMD EPYC)."]}}